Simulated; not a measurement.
{"formula": "ZnO", "crystal": "ZnO", "space_group": "P6_3mc", "property": "the lattice thermal conductivity of a pure crystal", "method": {"programs": "VASP 6.6.1 for the forces, phono3py 4.13 for three-phonon scattering and the Boltzmann equation, FourPhonon 1.3 for four-phonon scattering, and our own scripts for the sum over the three lowest branches, isotope scattering (by Tamura's formula), relaxations and force constants", "steps": ["The pure crystal was relaxed in each method, at 0 K and with no thermal expansion. HSE06's was relaxed in r²SCAN with the hybrid's change in the forces and stress added, as found in a supercell of 72 atoms.", "Its harmonic force constants come from moving each atom by ±0.02 Å, in r²SCAN in a supercell of 192 atoms. HSE06's and PBEsol's are those, plus the method's own difference from r²SCAN in 72 atoms. Each supercell has one k-point, away from Γ, and a cutoff of 420 eV. The dipoles' long-range part has VASP's Born charges in PBEsol, and the electronic permittivity in r²SCAN from our DFT code. It's multiplied by 1.09 in HSE06 and 0.88 in PBEsol, as fitted to their distant force constants.", "Its third- and fourth-order constants were fitted to the forces in small, randomly shaken supercells, in r²SCAN and in PBEsol. HSE06 has no fit of its own. It takes r²SCAN's, with the third order multiplied by 0.94, the ratio of the two methods' cubic forces in one shaken supercell.", "The conductivity is the lattice's alone, with three-phonon, four-phonon and natural isotope scattering, and is a mean over directions unless one is named. Relaxation times were summed over a mesh of 10,625 wavevectors, except in the three lowest branches, which our own script summed over 6,000 distinct ones that crowd towards Γ. There the three- and four-phonon rates are interpolated, with the three-phonon ones near Γ calculated on meshes two and four times as fine. For longer waves than were calculated, both are taken to fall as the square of the frequency. What the full solution of the Boltzmann equation adds to the relaxation times' result was taken from a mesh of 2,025 wavevectors, and the tunnelling between branches was added."], "known_error": "Against measurements on 12 pure diamond, zincblende and wurtzite crystals at 300 K, the conductivity is typically off by 6% in r²SCAN, 7% in HSE06 and 8% in PBEsol, and ten are within 20% in every method. CdTe and ZnTe are 22 to 64% too high, though those samples conduct about a quarter less than handbooks give. No oxide, and no other structure, was among them. "}, "results": {"r²SCAN": {"mean_conductivity_W_per_m_K": {"200 K": 77.9, "300 K": 45.6, "400 K": 31.5, "600 K": 18.9}, "at_300_K_W_per_m_K": {"across c": 44.1, "along c": 48.6, "with no isotope scattering": 50.6, "with boundaries that limit free paths to 20 nm": 11.0, "with boundaries that limit free paths to 100 nm": 22.2, "with boundaries that limit free paths to 1000 nm": 36.3}, "below_which_10_50_and_90_percent_of_the_heat_is_carried_by_relaxation_times_at_300_K": {"frequency_THz": [0.76, 2.4, 4.9], "free_path_nm": [16, 98, 1600]}, "highest_phonon_THz": 17.3}, "HSE06": {"mean_conductivity_W_per_m_K": {"200 K": 88.8, "300 K": 51.5, "400 K": 35.4, "600 K": 21.1}, "at_300_K_W_per_m_K": {"across c": 50.4, "along c": 53.7, "with no isotope scattering": 57.0, "with boundaries that limit free paths to 20 nm": 11.0, "with boundaries that limit free paths to 100 nm": 22.6, "with boundaries that limit free paths to 1000 nm": 39.1}, "below_which_10_50_and_90_percent_of_the_heat_is_carried_by_relaxation_times_at_300_K": {"frequency_THz": [0.69, 2.3, 4.8], "free_path_nm": [16, 140, 2300]}, "highest_phonon_THz": 17.5}, "PBEsol": {"mean_conductivity_W_per_m_K": {"200 K": 75.2, "300 K": 44.0, "400 K": 30.4, "600 K": 17.9}, "at_300_K_W_per_m_K": {"across c": 42.8, "along c": 46.3, "with no isotope scattering": 48.7, "with boundaries that limit free paths to 20 nm": 10.4, "with boundaries that limit free paths to 100 nm": 20.8, "with boundaries that limit free paths to 1000 nm": 34.5}, "below_which_10_50_and_90_percent_of_the_heat_is_carried_by_relaxation_times_at_300_K": {"frequency_THz": [0.72, 2.2, 4.7], "free_path_nm": [15, 110, 1800]}, "highest_phonon_THz": 16.5}}, "structure": {"cell_in_Å": {"r²SCAN": {"a": 3.241, "c": 5.22}, "HSE06": {"a": 3.255, "c": 5.244}, "PBEsol": {"a": 3.236, "c": 5.225}}, "sites_in_r²SCAN": [["Zn", "2b", 0.3333, 0.6667, -0.0003], ["O", "2b", 0.3333, 0.6667, 0.3793]], "starting_structure": "a measured one from the Crystallography Open Database"}, "run_times": ["r²SCAN relaxation of the host in VASP (4 atoms): 73 s on 16 vCPUs (Intel Xeon).", "r²SCAN single point of the host's supercell in VASP, 36 runs (72 to 192 atoms): 103 to 2,149 s each on 32 vCPUs (AMD EPYC, Intel Xeon).", "r²SCAN force constants of the host in VASP, 4 runs (192 atoms): 3,972 to 5,019 s each on 32 vCPUs (AMD EPYC, Intel Xeon).", "the choice of shaken supercells: 2 s on 4 vCPUs (AMD EPYC).", "r²SCAN forces in a shaken supercell of the host in VASP, 54 runs (16 to 32 atoms): 142 to 1,179 s each on 16 vCPUs (AMD EPYC, Intel Xeon).", "PBEsol relaxation of the host in VASP (4 atoms): 65 s on 16 vCPUs (AMD EPYC).", "PBEsol Born charges of the host in VASP (4 atoms): 33 s on 32 vCPUs (AMD EPYC).", "the fit of the host's anharmonic force constants, 2 runs: 3 to 9 s each on 16 vCPUs (AMD EPYC).", "three-phonon and isotope scattering in phono3py, 3 runs: 495 to 715 s each on 16 vCPUs (AMD EPYC, Intel Xeon).", "four-phonon scattering in FourPhonon, 12 runs: 21 to 34 s each on 16 vCPUs (AMD EPYC, Intel Xeon).", "three-phonon scattering near Γ, on finer meshes, in phono3py, 15 runs: 162 to 405 s each on 16 vCPUs (AMD EPYC, Intel Xeon).", "the pure crystal's Boltzmann equation in phono3py, 3 runs: 105 to 113 s each on 16 vCPUs (AMD EPYC).", "HSE06 single point of the host's supercell in VASP, 20 runs (72 atoms): 295 to 1,150 s each on 32 vCPUs (AMD EPYC, Intel Xeon).", "r²SCAN relaxation of the host, with the hybrid's change in its forces and stress added, in VASP, 2 runs (4 atoms): 75 to 94 s each on 16 vCPUs (AMD EPYC, Intel Xeon).", "HSE06 force constants of the host in VASP, 4 runs (72 atoms): 1,647 to 2,219 s each on 32 vCPUs (AMD EPYC, Intel Xeon).", "r²SCAN force constants of the host in VASP, 4 runs (72 atoms): 818 to 1,359 s each on 16 vCPUs (AMD EPYC).", "PBEsol single point of the host's supercell in VASP, 3 runs (72 atoms): 49 to 74 s each on 32 vCPUs (AMD EPYC, Intel Xeon).", "PBEsol force constants of the host in VASP, 4 runs (72 atoms): 400 to 627 s each on 16 vCPUs (AMD EPYC, Intel Xeon).", "PBEsol forces in a shaken supercell of the host in VASP, 54 runs (16 to 32 atoms): 69 to 838 s each on 16 vCPUs (AMD EPYC, Intel Xeon)."]}